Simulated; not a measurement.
{"formula": "HfTiNb2C4", "space_group": "P2/m", "property": "relaxed structure and formation energy", "method": {"name": "r²SCAN", "program": "dft", "known_error": "On alloys and other crystals with few anions or none in our tests, it missed measured formation enthalpies by 0.05 eV per atom and volumes by 1.5% on average. Its competing phases and elements may have used any of our builds. Put on one zero, their energies agreed within 0.13 meV per atom in nine of ten, but about one magnetic run in fifty ended in another state."}, "notes": ["A learned potential took the relaxation's first steps, and DFT finished it. No distortion of lower symmetry was looked for, except any that an order of spins or orbitals brings, so the crystal may be unstable against one.", "The values with spin–orbit coupling rest on a further run, with no atom moved. All the others leave it out.", "The hull is built from a list of measured and predicted phases of these elements, in the same method. Most of those were relaxed by a learned potential and then loosely by DFT, which in a few left the potential's cell as it was.", "In our tests the cohesive energies of 22 transition metals missed by 0.4 eV per atom on average, and a compound carries its elements' errors in proportion.", "The states at the Fermi level are averaged over about 0.1 eV.", "A label such as Nb1 counts that element's sites, in the structure's order.", "Our list of phases has no other structure of this formula, so none was compared."], "structure": {"cell": {"a": 5.485, "b": 3.173, "c": 5.499, "beta": 109.35}, "sites": [["Hf", "1a", 0, 0, 0], ["Ti", "1e", 0.5, 0.5, 0], ["Nb", "1f", 0, 0.5, 0.5], ["Nb", "1g", 0.5, 0, 0.5], ["C", "2m", 0.2554, 0, 0.7504], ["C", "2n", 0.2563, 0.5, 0.2533]], "relaxed_in": "r²SCAN", "before_relaxation": {"source": "a calculated one from the Alexandria database", "space_group": "P2/m", "cell": {"a": 5.508, "b": 3.181, "c": 5.527, "beta": 109.45}, "sites": [["Hf", "1a", 0, 0, 0], ["Ti", "1e", 0.5, 0.5, 0], ["Nb", "1f", 0, 0.5, 0.5], ["Nb", "1g", 0.5, 0, 0.5], ["C", "2m", 0.2559, 0, 0.7519], ["C", "2n", 0.2565, 0.5, 0.2521]]}}, "values": {"formation_energy_eV_per_atom": -0.844, "energy_above_hull_meV_per_atom": 20, "cohesive_energy_eV_per_atom": 7.64, "band_gap_eV": 0.0, "states_at_fermi_level_per_eV_per_atom": 0.31, "unenhanced_sommerfeld_coefficient_mJ_per_K2_per_mol_of_atoms": 0.72, "density_g_per_cm3": 8.46, "volume_Å3_per_atom": 11.29, "magnetic_order": "none", "formation_energy_with_spin_orbit_eV_per_atom": -0.844, "band_gap_with_spin_orbit_eV": 0.0, "states_at_fermi_level_with_spin_orbit_per_eV_per_atom": 0.31, "dimensions_of_bonding": 3, "is_polar": false, "nearest_neighbours_Å": {"Nb–C": 2.22, "Ti–C": 2.23, "Hf–C": 2.26}, "neighbours": {"Hf": "6 C (2 at 2.26 and 4 at 2.27 Å), 4 Ti at 3.17 Å, 2 Hf at 3.17 Å and 6 Nb (4 at 3.17 and 2 at 3.18 Å) [HfC₆ octahedron]", "Ti": "6 C at 2.23 Å, 4 Hf at 3.17 Å, 2 Ti at 3.17 Å and 6 Nb (4 at 3.17 and 2 at 3.18 Å) [TiC₆ octahedron]", "Nb1": "6 C (2 at 2.25 and 4 at 2.26 Å), 6 Nb at 3.17 Å, 4 Hf at 3.17 Å and 2 Ti at 3.18 Å [NbC₆ octahedron]", "Nb2": "6 C at 2.22 Å, 6 Nb at 3.17 Å, 4 Ti at 3.17 Å and 2 Hf at 3.18 Å [NbC₆ octahedron]", "C1": "3 Nb (1 at 2.22 and 2 at 2.26 Å), 2 Ti at 2.23 Å and 1 Hf at 2.26 Å", "C2": "3 Nb (2 at 2.22 and 1 at 2.25 Å), 1 Ti at 2.23 Å and 2 Hf at 2.27 Å"}, "lowest_mixture_of_other_formulas": [{"formula": "HfNbC2", "space_group": "R-3m", "share_of_atoms": 0.5, "formation_energy_eV_per_atom": -0.88, "structure_is_from": "the Materials Project"}, {"formula": "TiNbC2", "space_group": "I4_1/amd", "share_of_atoms": 0.5, "formation_energy_eV_per_atom": -0.846, "structure_is_from": "our own calculations"}], "energy_above_that_mixture_meV_per_atom": 20}, "notes_on_the_results": {"notes": ["Through its 6 C, Hf shares edges with 2 Hf, 4 Ti and 6 Nb, and corners with 6 Nb. Through its 6 C, Ti shares edges with 4 Hf, 2 Ti and 6 Nb, and corners with 6 Nb. Through its 6 C, Nb1 shares edges with 4 Hf, 2 Ti and 6 Nb, and corners with 6 Ti. Through its 6 C, Nb2 shares edges with 2 Hf, 4 Ti and 6 Nb, and corners with 6 Hf.", "The formation energy is relative to hcp Hf, ω-Ti (lower in r²SCAN than its usual form), bcc Nb and graphite.", "No lower state came from starting with parallel or opposed spins."]}, "run_times": {"relaxation_and_ground_state": ["The learned potential PET-MAD, first guess at the structure, which DFT may not use (8 atoms): 10 s on 4 vCPUs (AMD EPYC).", "r²SCAN single point, 8 runs (8 atoms): from 10 s (120 k-points, spin-polarised) to 25 s (336 k-points, spin-polarised, light settings) on 4 vCPUs, summing to 2.0 min.", "r²SCAN single point, 5 runs: from 7 s (8 atoms, 960 k-points) to 24 s (16 atoms, 196 k-points, spin-polarised, light settings) on 16 vCPUs (AMD EPYC), summing to 70 s.", "r²SCAN relaxation, 2 runs (8 atoms): 6 s (420 k-points, 5 steps) and 12 s (960 k-points, 4 steps) on 16 vCPUs (AMD EPYC).", "r²SCAN single point with band energies (8 atoms, 432 k-points, bands at 694 k-points): 9 s on 16 vCPUs (AMD EPYC).", "r²SCAN single point with density of states (8 atoms, 250 k-points, 2,000-point k-mesh for the density of states): 8 s on 16 vCPUs (AMD EPYC).", "r²SCAN+SOC single point with density of states (8 atoms, 250 k-points, 2,000-point k-mesh for the density of states): 27 s on 16 vCPUs (AMD EPYC).", "Together these used 44 vCPU-minutes."]}}